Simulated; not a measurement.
{"material": "amorphous Ge₅₀As₁₆Se₃₄", "family": "selector and phase-change alloys", "design": {"base": "Ge", "second": "Se", "second_percent": 34, "third": "As", "third_percent": 16, "fourth": null, "fourth_percent": 0}, "nominal_atomic_percent": {"As": 16.0, "Ge": 50.0, "Se": 34.0}, "method": "One cell of this glass, which learned potentials quenched from the melt and DFT then relaxed. One cell's values scatter about the glass's. The melts were cooled under a load, which was chosen to bring six trial glasses near their measured densities. So fast a quench leaves more disorder than a real glass has, and the composition may really crystallise or unmix. VASP then calculated the cells in r²SCAN+rVV10 at one k-point, without spin. A cell counts as relaxed if no force is over 0.15 eV/Å. A learned potential proposes how the ions follow a strain or a field, and directions in which it slides are pinned. That can leave one cell's modulus a fifth too high. The moduli are Voigt's averages, an upper bound. Neighbours are counted within 0.4 Å of the sum of their covalent radii but not across four-membered rings, and their means are over the atoms. The mean bond length averages each kind of bond's median. The formation energy is from the elements' crystals and molecules, whose runs had their own cutoff and k-meshes, with no correction. The electrons' responses are plain r²SCAN's. The spectrum is of independent electrons on a finer mesh, with the empty bands raised by HSE06's shift. Tauc's line is fitted where α is 100,000 to 400,000 per cm. The index is at 1550 nm, from that spectrum alone. The index leaves out the defects' absorption, below the Tauc gap or under 0.25 eV in r²SCAN. A nearly gapless cell's index can be a fifth from the others'.", "check_against_measurements": {"summary": "Against measurements on chalcogenide films and glasses, this method's mean error, and its root-mean-square error in a change, were: density 3% low and 4% (32 cases, and 1 with no value); Young's modulus 14% low and 20% (32 cases); index 7% high and 11% (18 cases); dielectric constant κ 4% high and 24% (8 cases, and 2 with no value); Tauc gap 22% low and 29% (27 cases). Over amorphous materials of all sorts, they were 1% high and 2% for 50 bond lengths, and 1% high and 13% for 53 coordination numbers. Between like materials the Tauc gap did no better than predicting no change. There were too few cases to judge dielectric constant κ. No formation energy or thermal conductivity was compared.", "properties": {"density": {"bar": "met", "least_change_taken_as_resolved": "10%"}, "Young's modulus": {"bar": "missed, with an error in a change of 20%, against a bar of 13% and 44% for predicting no change", "least_change_taken_as_resolved": "22%"}, "refractive index": {"bar": "missed, with an error in a change of 11%, against a bar of 3.5% and 22% for predicting no change", "least_change_taken_as_resolved": "13%"}, "mean bond length": {"bar": "missed, with an error in a change of 2.7% among films, against a bar of 2% and 22% for predicting no change", "least_change_taken_as_resolved": "4%"}, "mean coordination number": {"bar": "missed, with an error in a change of 13% (15% among films), against a bar of 10% and 69% for predicting no change", "least_change_taken_as_resolved": "17%"}}, "failed": {"Tauc gap, between like materials": "an error in a change of 29%, against a bar of 9% and 24% for predicting no change"}}, "atoms_in_the_cell": {"As": 16, "Ge": 50, "Se": 34}, "density_g_per_cm3": 4.759, "youngs_modulus_gpa": 39.401, "mean_coordination": 3.16, "mean_bond_length_angstrom": 2.455, "formation_energy_ev_per_atom": -0.037, "bulk_modulus_gpa": 26.211, "shear_modulus_gpa": 15.767, "failures": [], "structure_from_the_learned_potential": {"cubic_cell_side_angstrom": 13.821, "positions_angstrom": {"As": [[8.234, 5.013, 0.358], [10.098, 8.968, 6.782], [2.387, 2.407, 13.221], [12.167, 0.32, 5.507], [4.554, 10.979, 5.42], [10.511, 13.011, 12.345], [5.701, 1.345, 0.317], [5.794, 7.915, 5.639], [11.599, 8.961, 4.827], [11.581, 0.58, 0.242], [6.294, 9.961, 6.891], [3.273, 5.567, 0.529], [10.714, 6.175, 8.88], [11.516, 7.079, 12.824], [6.571, 13.019, 13.313], [7.076, 7.112, 13.621]], "Ge": [[10.367, 0.725, 7.282], [2.327, 2.767, 6.481], [8.867, 6.916, 10.287], [13.38, 12.427, 6.897], [0.358, 3.872, 13.389], [1.729, 13.256, 8.014], [6.952, 2.265, 6.967], [10.337, 3.428, 11.482], [5.888, 0.199, 8.11], [12.707, 6.761, 5.188], [0.64, 5.632, 3.8], [10.383, 9.278, 12.742], [3.419, 0.977, 5.169], [5.543, 4.272, 6.403], [5.204, 11.524, 0.956], [12.025, 11.105, 12.523], [7.153, 8.823, 3.74], [8.385, 10.129, 5.481], [4.005, 13.055, 6.802], [8.93, 12.572, 5.495], [12.254, 2.52, 12.672], [5.074, 5.989, 12.707], [4.52, 4.733, 4.214], [7.05, 6.223, 6.967], [9.906, 0.247, 2.147], [8.784, 2.413, 3.076], [1.118, 0.306, 12.407], [0.405, 1.162, 2.94], [6.128, 7.363, 2.033], [3.647, 7.465, 2.032], [13.42, 10.129, 5.944], [13.453, 11.131, 10.445], [0.435, 8.673, 7.752], [8.968, 12.407, 0.38], [2.127, 6.729, 12.489], [5.911, 10.971, 3.285], [4.295, 2.384, 3.354], [1.759, 12.556, 10.459], [9.604, 5.59, 12.288], [2.856, 6.671, 4.221], [9.522, 6.573, 6.8], [5.421, 12.859, 10.904], [9.795, 4.871, 2.702], [13.809, 13.419, 0.797], [3.051, 8.889, 5.469], [3.035, 9.396, 0.593], [13.338, 5.101, 1.623], [10.218, 3.784, 9.066], [6.515, 1.48, 2.638], [7.048, 3.13, 13.075]], "Se": [[9.07, 10.055, 0.852], [0.088, 6.395, 7.226], [1.681, 13.419, 4.336], [10.959, 12.617, 3.96], [10.844, 5.221, 5.313], [1.138, 8.783, 13.145], [0.557, 3.519, 4.954], [8.933, 2.264, 5.543], [7.019, 13.073, 3.887], [8.692, 1.798, 12.063], [6.741, 7.108, 9.171], [13.487, 8.778, 9.977], [4.634, 1.106, 9.969], [1.109, 1.743, 8.216], [11.822, 2.642, 7.852], [9.078, 9.267, 10.764], [1.16, 9.788, 4.207], [0.631, 5.218, 11.436], [2.786, 9.033, 7.827], [11.735, 3.434, 2.201], [3.615, 4.334, 7.792], [3.919, 7.2, 11.014], [7.863, 3.33, 8.885], [6.543, 5.205, 3.032], [11.935, 12.1, 8.805], [13.221, 1.187, 10.981], [7.246, 12.506, 9.364], [11.903, 7.039, 1.372], [5.233, 9.581, 13.382], [3.691, 11.188, 10.685], [5.59, 4.061, 11.473], [13.105, 11.13, 0.822], [2.631, 1.524, 1.667], [2.823, 11.709, 1.109]]}}, "structure_relaxed_by_dft": {"cubic_cell_side_angstrom": 13.789, "positions_angstrom": {"As": [[8.085, 4.882, 0.342], [10.142, 8.823, 6.871], [2.364, 2.419, 13.192], [12.242, 0.396, 5.573], [4.587, 11.091, 5.34], [10.481, 12.95, 12.36], [5.509, 1.463, 0.061], [5.752, 7.982, 5.622], [11.537, 8.908, 4.839], [11.47, 0.59, 0.304], [6.259, 10.02, 6.917], [3.323, 5.505, 0.53], [10.726, 6.155, 8.92], [11.474, 7.004, 12.798], [6.498, 13.086, 13.217], [7.076, 7.086, 13.651]], "Ge": [[10.312, 0.76, 7.226], [2.368, 2.75, 6.45], [8.829, 6.916, 10.274], [13.402, 12.409, 6.92], [0.305, 3.825, 13.397], [1.788, 13.215, 7.986], [6.997, 2.342, 6.874], [10.282, 3.411, 11.463], [5.863, 0.348, 8.05], [12.699, 6.736, 5.142], [0.657, 5.603, 3.746], [10.379, 9.226, 12.757], [3.407, 0.985, 5.07], [5.524, 4.296, 6.371], [5.25, 11.611, 1.028], [12.016, 11.067, 12.54], [7.119, 8.897, 3.717], [8.429, 9.965, 5.575], [4.044, 13.104, 6.748], [9.274, 12.284, 5.615], [12.178, 2.465, 12.647], [5.072, 6.058, 12.639], [4.456, 4.66, 4.188], [7.047, 6.251, 6.923], [9.732, 0.146, 2.274], [8.503, 2.365, 2.88], [1.094, 0.302, 12.364], [0.337, 1.218, 2.991], [6.106, 7.35, 2.08], [3.635, 7.408, 2.066], [13.373, 10.138, 5.894], [13.442, 11.108, 10.46], [0.434, 8.677, 7.706], [8.91, 12.348, 0.42], [2.094, 6.709, 12.531], [6.081, 11.149, 3.341], [4.322, 2.326, 3.21], [1.756, 12.539, 10.436], [9.504, 5.567, 12.292], [2.856, 6.627, 4.276], [9.552, 6.456, 6.807], [5.393, 12.857, 10.862], [9.649, 4.743, 2.673], [13.742, 13.448, 0.793], [3.102, 8.938, 5.342], [3.062, 9.363, 0.683], [13.226, 4.986, 1.667], [10.216, 3.784, 9.063], [6.329, 1.167, 2.371], [6.933, 3.128, 12.812]], "Se": [[9.034, 9.985, 0.872], [0.066, 6.38, 7.221], [1.64, 13.37, 4.282], [11.173, 12.596, 3.963], [10.851, 5.185, 5.234], [1.088, 8.717, 13.294], [0.596, 3.454, 4.881], [8.884, 2.243, 5.388], [7.422, 13.002, 4.126], [8.629, 1.759, 11.956], [6.742, 7.228, 9.1], [13.626, 8.765, 9.995], [4.574, 1.127, 9.934], [1.043, 1.702, 8.101], [11.785, 2.697, 7.779], [9.127, 9.262, 10.743], [1.092, 9.684, 4.121], [0.57, 5.222, 11.468], [2.771, 9.09, 7.709], [11.597, 3.303, 2.204], [3.665, 4.211, 7.864], [3.831, 7.331, 11.037], [7.858, 3.405, 8.829], [6.577, 5.289, 3.23], [11.91, 11.974, 8.795], [13.17, 1.177, 10.929], [7.212, 12.582, 9.252], [11.832, 6.951, 1.388], [5.254, 9.633, 13.434], [3.661, 11.169, 10.806], [5.585, 4.249, 11.233], [13.143, 11.137, 0.853], [2.568, 1.451, 1.638], [2.86, 11.649, 1.3]]}}, "run_times": ["melt and quench on a learned NEP in LAMMPS, and an anneal on PET-MAD-S 1.6, 6 runs (100 atoms): 920 to 1,567 s each on 4 vCPUs (AMD EPYC).", "r²SCAN+rVV10 relaxation in VASP, 6 runs (100 atoms): 575 to 1,413 s each on 16 vCPUs (AMD EPYC, Intel Xeon).", "r²SCAN response to a field in VASP, 3 runs (100 atoms): 1,359 to 2,939 s each on 16 vCPUs (AMD EPYC, Intel Xeon).", "r²SCAN+rVV10 force constants in VASP, 3 runs (100 atoms): 449 to 581 s each on 16 vCPUs (AMD EPYC, Intel Xeon).", "r²SCAN+rVV10 elastic constants in VASP, 6 runs (100 atoms): 659 to 1,046 s each on 16 vCPUs (AMD EPYC, Intel Xeon).", "HSE06 levels in VASP, 4 runs (100 atoms): 116 to 277 s each on 16 vCPUs (AMD EPYC, Intel Xeon).", "r²SCAN optical spectrum in VASP, 4 runs (100 atoms): 561 to 643 s each on 16 vCPUs (AMD EPYC).", "r²SCAN response to a field in VASP, with no result: 92 s on 16 vCPUs (Intel Xeon)."]}